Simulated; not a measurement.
{"formula": "Ti5FeRh6", "space_group": "Immm", "property": "relaxed structure and formation energy", "method": {"name": "r²SCAN", "program": "dft", "known_error": "On magnetic metals in our tests, it missed measured formation enthalpies by 0.08 eV per atom and volumes by 2% on average. Its competing phases and elements may have used any of our builds. Put on one zero, their energies agreed within 0.13 meV per atom in nine of ten, but about one magnetic run in fifty ended in another state."}, "notes": ["A learned potential took the relaxation's first steps, and DFT finished it. No distortion of lower symmetry was looked for, except any that an order of spins or orbitals brings, so the crystal may be unstable against one.", "The hull is built from a list of measured and predicted phases of these elements, in the same method. Most of those were relaxed by a learned potential and then loosely by DFT, which in a few left the potential's cell as it was.", "In our tests the cohesive energies of 22 transition metals missed by 0.4 eV per atom on average, and a compound carries its elements' errors in proportion.", "The states at the Fermi level are averaged over about 0.1 eV.", "A label such as Ti1 counts that element's sites, in the structure's order.", "The formation energy is relative to ω-Ti (lower in r²SCAN than its usual form), ferromagnetic bcc Fe and fcc Rh.", "Our list of phases has no other structure of this formula, so none was compared.", "r²SCAN puts the magnetic metals Cr, Fe and Co too low in energy beside many of their compounds, so one that has been made can seem unstable, most of all where that element is among its competing phases. In our tests, the formation energies of CoSb, Co₂P, Zr₂Co, HfCo₂, FeGe, FeSi and Cr₃Si lay about 0.1 to 0.2 eV per atom above measured ones, but those of Pt's alloys with Cr or Fe (CrPt₃, FePt, FePt₃ and Fe₃Pt) lay about as far below.", "r²SCAN can give a metal moments that are too large, or that the real one lacks, and can choose the wrong order."], "caution": "Some of these results are doubtful; see the notes after them.", "structure": {"cell": {"a": 4.152, "b": 6.819, "c": 12.241}, "sites": [["Ti", "2a", 0, 0, 0], ["Ti", "4i", 0, 0, 0.3605], ["Ti", "4j", 0.5, 0, 0.1833], ["Fe", "2d", 0.5, 0, 0.5], ["Rh", "4h", 0, 0.2824, 0.5], ["Rh", "8l", 0, 0.2309, 0.1675]], "relaxed_in": "r²SCAN", "before_relaxation": {"source": "a guess, made by putting other elements into another crystal's structure, and relaxing or resizing it with learned potentials", "space_group": "Immm", "cell": {"a": 4.128, "b": 6.864, "c": 12.216}, "sites": [["Ti", "2a", 0, 0, 0], ["Ti", "4i", 0, 0, 0.3622], ["Ti", "4j", 0.5, 0, 0.1841], ["Fe", "2d", 0.5, 0, 0.5], ["Rh", "4h", 0, 0.2824, 0.5], ["Rh", "8l", 0, 0.2318, 0.1678]]}}, "values": {"formation_energy_eV_per_atom": -0.758, "energy_above_hull_meV_per_atom": 12, "cohesive_energy_eV_per_atom": 5.82, "band_gap_eV": 0.0, "states_at_fermi_level_per_eV_per_atom": 0.58, "unenhanced_sommerfeld_coefficient_mJ_per_K2_per_mol_of_atoms": 1.37, "density_g_per_cm3": 8.75, "volume_Å3_per_atom": 14.44, "magnetic_order": "ferromagnetic", "kind_of_order_is_decided_in_this_method": false, "net_moment_μB_per_formula_unit": 1.64, "dimensions_of_bonding": 3, "is_polar": false, "nearest_neighbours_Å": {"Ti–Rh": 2.55, "Ti–Fe": 2.69}, "neighbours": {"Ti1": "8 Rh (4 at 2.55 and 4 at 2.59 Å) and 4 Ti at 3.06 Å", "Ti2": "8 Rh (2 at 2.57, 4 at 2.79 and 2 at 2.84 Å), 2 Fe at 2.69 Å and 2 Ti at 3.00 Å", "Ti3": "8 Rh (2 at 2.59, 4 at 2.61 and 2 at 2.69 Å) and 4 Ti (2 at 3.00 and 2 at 3.06 Å)", "Fe": "4 Ti at 2.69 Å and 8 Rh (4 at 2.75 and 4 at 2.83 Å) [cuboctahedron]", "Rh1": "6 Ti (2 at 2.55, 2 at 2.57 and 2 at 2.69 Å), 2 Fe at 2.83 Å and 5 Rh (4 at 2.92 and 1 at 2.97 Å)", "Rh2": "7 Ti at 2.59 to 2.84 Å, 1 Fe at 2.75 Å and 4 Rh (2 at 2.91 and 2 at 2.92 Å)"}, "lowest_mixture_of_other_formulas": [{"formula": "Ti9Rh11", "space_group": "I4/m", "share_of_atoms": 0.909, "formation_energy_eV_per_atom": -0.842, "structure_is_from": "our own calculations"}, {"formula": "Fe", "share_of_atoms": 0.068}, {"formula": "TiFe2", "space_group": "Fd-3m", "share_of_atoms": 0.023, "formation_energy_eV_per_atom": -0.218, "structure_is_by_analogy": true}], "energy_above_that_mixture_meV_per_atom": 12}, "notes_on_the_results": {"notes": ["The TiFe₂ in the mixture lies 7 meV per atom below a measured form, which is in space group P6_3/mmc (COD 1539904).", "The relaxed crystal is itself among the listed phases, one built by analogy with a form of Ti₅Rh₆Sn.", "The magnetic order is undecided, since the lowest states are too close to rank with confidence."]}, "run_times": {"relaxation_and_ground_state": ["The learned potential PET-OMat, first guess at the structure, which DFT may not use (12 atoms): 7 s on 4 vCPUs (AMD EPYC).", "r²SCAN single point, 2 runs (12 atoms, spin-polarised): 25 s (48 k-points) and 63 s (240 k-points, light settings) on 4 vCPUs (AMD EPYC).", "r²SCAN relaxation, 2 runs (12 atoms, spin-polarised): 26 s (243 k-points, 6 steps) and 34 s (480 k-points, 4 steps) on 16 vCPUs (AMD EPYC).", "r²SCAN single point, 2 runs (12 atoms, 240 k-points, light settings): 15 s and 26 s (spin-polarised) on 4 vCPUs (AMD EPYC).", "r²SCAN single point, 10 runs (spin-polarised): from 10 s (12 atoms, 288 k-points, light settings) to 1.8 min (48 atoms, 120 k-points, light settings) on 16 vCPUs (AMD EPYC), summing to 5.1 min.", "r²SCAN single point with band energies (12 atoms, 480 k-points, bands at 210 k-points, spin-polarised): 35 s on 16 vCPUs (AMD EPYC).", "Together these used 1.9 vCPU-hours."]}}